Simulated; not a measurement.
{"formula": "RbMgMoCl6", "space_group": "P312", "property": "relaxed structure and formation energy", "method": {"name": "r²SCAN+U+rVV10 (U = 2.7 eV on Mo)", "program": "dft", "known_error": "On oxides and halides with a U in our tests, it missed measured formation enthalpies by 0.03 eV per atom and volumes by 2% on average. Its competing phases and elements may have used any of our builds. Put on one zero, their energies agreed within 0.13 meV per atom in nine of ten, but about one magnetic run in fifty ended in another state."}, "notes": ["A learned potential took the relaxation's first steps, and DFT finished it. No distortion of lower symmetry was looked for, except any that an order of spins or orbitals brings, so the crystal may be unstable against one.", "The hull is built from a list of measured and predicted phases of these elements, in the same method. Most of those were relaxed by a learned potential and then loosely by DFT, which in a few left the potential's cell as it was.", "The energies of the metals with a U, and of O₂, F₂ and Cl₂, each have a shift that is fitted to measured formation enthalpies.", "The formation energy is relative to bcc Rb, hcp Mg, Mo's fitted energy and Cl₂'s fitted energy.", "Our list of phases has no other structure of this formula, so none was compared.", "r²SCAN+U+rVV10 can choose the wrong magnetic order, or give one to a crystal that really has none."], "caution": "Some of these results are doubtful; see the notes after them.", "structure": {"cell": {"a": 6.407, "c": 7.309}, "sites": [["Rb", "1a", 0, 0, 0], ["Mg", "1d", "1/3", "2/3", 0.5], ["Mo", "1f", "2/3", "1/3", 0.5], ["Cl", "6l", 0.3644, 0.0028, 0.6929]], "relaxed_in": "r²SCAN+U+rVV10 (U = 2.7 eV on Mo)", "before_relaxation": {"source": "a calculated one from the Alexandria database", "space_group": "P312", "cell": {"a": 6.507, "c": 7.438}, "sites": [["Rb", "1a", 0, 0, 0], ["Mg", "1d", "1/3", "2/3", 0.5], ["Mo", "1f", "2/3", "1/3", 0.5], ["Cl", "6l", 0.3723, 0.0069, 0.6895]]}}, "values": {"formation_energy_eV_per_atom": -1.817, "energy_above_hull_meV_per_atom": 14, "band_gap_eV": 3.87, "gap_is_direct": false, "least_direct_gap_eV": 3.94, "density_g_per_cm3": 2.67, "volume_Å3_per_atom": 28.87, "magnetic_order": "ferromagnetic", "kind_of_order_is_decided_in_this_method": false, "net_moment_μB_per_formula_unit": 3.0, "dimensions_of_bonding": 3, "is_polar": false, "nearest_neighbours_Å": {"Mo–Cl": 2.47, "Mg–Cl": 2.5, "Rb–Cl": 3.23}, "neighbours": {"Rb": "6 Cl at 3.23 Å [RbCl₆ octahedron, angles 77 to 103°]", "Mg": "6 Cl at 2.50 Å [MgCl₆ octahedron, angles 83 to 95°]", "Mo": "6 Cl at 2.47 Å [MoCl₆ octahedron, angles 84 to 95°]", "Cl": "1 Mo at 2.47 Å, 1 Mg at 2.50 Å and 1 Rb at 3.23 Å"}, "shortest_distances_of_other_pairs_Å": {"Mg–Mo": 3.7}, "lowest_mixture_of_other_formulas": [{"formula": "Rb3Mo2Cl9", "space_group": "P6_3/mmc", "share_of_atoms": 0.518, "formation_energy_eV_per_atom": -1.771, "structure_is_from": "the Materials Project"}, {"formula": "MgCl2", "space_group": "R-3m", "share_of_atoms": 0.333, "formation_energy_eV_per_atom": -2.155, "structure_is_from": "the Materials Project"}, {"formula": "MoCl3", "space_group": "C2/m", "share_of_atoms": 0.148, "formation_energy_eV_per_atom": -1.308, "structure_is_from": "the Materials Project"}], "energy_above_that_mixture_meV_per_atom": 14}, "notes_on_the_results": {"notes": ["Another state ties with parallel spins, which are shown by convention.", "The lowest orders that were compared lie within 1 meV per magnetic atom of each other, so in this method the crystal would order only below about 10 K, if at all, unless other pairs of spins couple more strongly.", "Through its 6 Cl, Mg shares edges with 3 Mo. Through its 6 Cl, Mo shares edges with 3 Mg. That count leaves out Rb.", "The magnetic order is undecided, since the lowest states are too close to rank with confidence.", "The gap depends on the order: in r²SCAN+U+rVV10 and on the same k-points, another state, with opposed spins and no net moment, has a gap that is 0.09 eV wider.", "Occupations of the d shells' natural orbitals, out of 1 for each spin, with U = 2.7 eV on Mo: Mo, majority 0.99 × 3, 0.35 × 2 and minority 0.28 × 2, 0.09 × 3.", "The band gap is indirect, from M to a point near k = (0.66, −0.33, 0.35). Both edges of the gap belong to the majority spin. The least direct gap within one spin lies at a point near k = (0.51, −0.25, 0.27). Here k is in the reciprocal axes of the conventional cell.", "The gap in r²SCAN+U+rVV10 may be too narrow, but a U on Mo or W can also open a gap in a crystal that is really a metal."]}, "run_times": {"relaxation_and_ground_state": ["The learned potential PET-MAD, first guess at the structure, which DFT may not use (9 atoms): 13 s on 4 vCPUs (Intel Xeon).", "r²SCAN+U+rVV10 single point, 7 runs (spin-polarised): from 10 s (9 atoms, 3×3×3 k-mesh, light settings) to 22 s (9 atoms, 180 k-points) on 4 vCPUs, summing to 1.8 min.", "r²SCAN+U+rVV10 single point, 2 runs (spin-polarised): 15 s (9 atoms, 192 k-points) and 32 s (18 atoms, 96 k-points) on 16 vCPUs (Intel Xeon).", "r²SCAN+U+rVV10 relaxation (9 atoms, 48 k-points, spin-polarised, 6 steps): 13 s on 16 vCPUs (Intel Xeon).", "r²SCAN+U+rVV10 single point (9 atoms, 3×3×3 k-mesh, light settings): 13 s on 4 vCPUs (AMD EPYC).", "r²SCAN+U+rVV10 single point with band energies, 4 runs (9 atoms, 192 k-points, spin-polarised): from 14 s (bands at 42 k-points) to 33 s (bands at 21 k-points) on 16 vCPUs (Intel Xeon), summing to 86 s.", "Together these used 48 vCPU-minutes."]}}